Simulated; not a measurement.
{"formula": "EuF2", "space_group": "Fm-3m", "property": "the electronic and static permittivities, Born charges and optical vibrations at Γ", "method": {"name": "the dielectric response, starting from the crystal as relaxed in r²SCAN+D4", "program": "our DFT code", "run_in": "PBEsol+U", "as_run": ["In r²SCAN+D4 the gap is under 0.3 eV, so the crystal was relaxed again in PBEsol+U, with a U of 8.8 eV on Eu. Its cell is then 0.5% larger, and its gap on the k-mesh is 3.59 eV."], "in_general": "Perturbation theory gives the electronic permittivity and, except in most magnets, the Born charges. Where it can't take the ground state's functional, another stands in. Harmonic vibrations give the ions' part. Against measurements, r²SCAN's electronic permittivity was typically 5% off (HSE06's 2%), at worst 31% high or 66% low, and the top frequency 3%. Across 120 crystals, r²SCAN's static permittivity was typically 4% off below 20, and 21% above. Our DFT code gives the electrons' response and force constants. A repeat uses VASP. Our own scripts take slopes where runs give only forces or Berry phases, impose symmetry and sum rules, find the modes, and apply Gonze and Lee's formulas.", "caveats": ["In our tests on other crystals, without a U, PBEsol's electronic permittivity was typically 10% above measurement, and more at narrow gaps.", "The ground state's runs didn't search the filling of the open d or f shell, so a state of lower energy, perhaps with a gap, may have been missed."]}, "notes": ["Our DFT code calculated the response to a field and the vibrations at Γ by perturbation theory in PBEsol+U, for the relaxed crystal, in its magnetic order."], "values": {"electronic_permittivity": 2.53, "static_permittivity": 8.5, "refractive_index": 1.591, "birefringence": 0, "lowest_optical_vibration_at_Γ_in_cm⁻¹": 190, "highest_vibration_at_Γ_without_the_longitudinal_shift_in_cm⁻¹": 282, "highest_vibration_at_Γ_with_the_longitudinal_shift_in_cm⁻¹": 348}, "structure": {"cell": {"a": 5.795}, "sites": [["Eu", "4a", 0, 0, 0], ["F", "8c", 0.25, 0.25, 0.25]], "relaxed_in": "r²SCAN+D4", "starting_structure": "a measured one from the Crystallography Open Database"}, "notes_on_the_results": {"notes": ["In r²SCAN+D4 the gap is under 0.3 eV, so the crystal was relaxed again in PBEsol+U, with a U of 8.8 eV on Eu. Its cell is then 0.5% larger, and its gap on the k-mesh is 3.59 eV. In our tests on other crystals, without a U, PBEsol's electronic permittivity was typically 10% above measurement, and more at narrow gaps.", "Electronic permittivity ε∞, with the ions held: 2.53. Well below the gap and above the vibrations, the mean gives a refractive index of 1.591.", "Born charges in e, as means over directions: Eu +2.55, F −1.28.", "Static permittivity, with the ions free and the cell held: 8.55. The ions' part comes from the vibration at 190 cm⁻¹, whose kinetic energy is 80% F and 20% Eu.", "Optical vibrations at Γ, without the longitudinal shift, in cm⁻¹: 190* (×3), 282 (×3). Those marked * are infrared-active. The lowest one's kinetic energy is 80% F and 20% Eu, and the highest one's 100% F. With the field that a long polar wave brings, the highest frequency in any direction is 348 cm⁻¹, and that vibration's kinetic energy is 80% F and 20% Eu."]}, "run_times": {"this_calculation": ["Our DFT code, PBEsol+U single point, 2 runs (3 atoms, spin-polarised): 2 s (6×6×6 k-mesh) and 3 s (9×9×9 k-mesh) on 4 vCPUs (Intel Xeon).", "Our DFT code, PBEsol+U relaxation (3 atoms, 6×6×6 k-mesh, spin-polarised, 4 steps): 4 s on 4 vCPUs (Intel Xeon).", "Our DFT code, PBEsol+U single point with band energies, 2 runs (3 atoms, 9×9×9 k-mesh, spin-polarised): 3 s (bands at 6 k-points) and 5 s (bands at 47 k-points) on 4 vCPUs (Intel Xeon).", "Our DFT code, PBEsol+U DFPT Γ-point phonons, permittivity and Born charges with their ground state (3 atoms, 6×6×6 k-mesh, spin-polarised): 14 s on 4 vCPUs (Intel Xeon).", "Together these used 2.1 vCPU-minutes."]}}